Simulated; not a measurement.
{"step": "Cu(CH3C(CH2)CH3)* → Cu* + CH3C(CH2)CH3*", "face": "θ-CuAl₂(101)", "about": "Part of a network of reactions for the thermal atomic layer deposition of CuAl2 on itself. The slab was cut from the crystal at rev-vdW-DF2's lattice (a = 6.044, c = 4.870 Å), and is 6.3 Å thick, with its lowest 42% of atoms held and Al and Cu outermost. In rev-vdW-DF2 its surface energy is 20% above that of the lowest face that was tried, (001), at chemical potentials midway between those of the film's equilibria with its two neighbouring solids. In rev-vdW-DF2's tests of this slab with Cl, CO and an adatom, a finer k-mesh than the energies' moved an energy of adsorption by up to 0.03 eV (2.5%), a wider cell (where the site was the same) by 0.01 eV (1.1%), and more held layers by 0.11 eV (10.4%), where the percentages are of those energies' mean size. By rev-vdW-DF2's static energies this ending would take up more Al even at the film's Al-poor limit, so a lone fragment here binds to a face that would probably be partly covered. The film is taken to be this form of the crystal, though it may grow in another, or be amorphous.", "method": "Plane-wave PAW DFT in our DFT code. rev-vdW-DF2 made the structures and vibrations, from starts that learned potentials proposed, and r²SCAN+rVV10, optB88-vdW and RPBE are single points on those structures. optB88-vdW is close kin to rev-vdW-DF2, so their agreement shows little, and RPBE has no dispersion, so it binds large fragments too weakly. A star marks what is adsorbed. Each fragment is alone in its cell on a clean face, where a film that grows is crowded and rough. Energies are electronic, with no zero-point energy unless they say so. The slab is Al48Cu24, with its lowest 30 atoms held, in a cell of 1.41 nm² by 25 Å, with a dipole correction. Its k-mesh is 2×2 shifted for structures and 3×3 shifted for energies, which are extrapolated from a Gaussian smearing of 0.2 eV. Each energy had a search for lower electronic states. rev-vdW-DF2's also tested for a magnet, and the other methods have spin only where it found one. Wavenumbers are with the slab held still, so by the reduced mass the stretch of a bond to one of its atoms is too low, by up to about half where that atom is much the lighter. Reactants and products are each at their lowest found, and apart, from runs that aren't among those timed here. Atoms count as bonded within 1.22 times the sum of their covalent radii plus 0.1 Å, and hollows of different stacking aren't told apart.", "search": "The learned potential PET-MAD began 32 scans, and refined the lowest, which it also tried at 24 other places. Another learned potential climbed from 32 copies of the lowest tops. DFT tried 3 of the lowest paths, and a lower one may exist. Moves between sites and conformers are taken to be faster than the step. One calculator jumped between all these structures, which is the likely cause of any warning on its trajectory's energy.", "known_errors": ["Against 15 barriers of small molecules on Ru, Rh, Ir and NiAl, derived from measurements (three are those of functionals that match molecular beams, one of them RPBE), the mean absolute error was 0.41 eV (46% of the mean size) in rev-vdW-DF2, 0.50 (55%) in r²SCAN+rVV10, 0.35 (39%) in optB88-vdW and 0.16 (18%) in RPBE. On average rev-vdW-DF2 put the 7 from the gas 0.56 eV (77%) too low, the 5 splittings on the surface 0.29 eV (31%) too low and the 3 recombinations 0.28 eV (22%) too high. In rev-vdW-DF2, 29 differences between them of over 0.2 eV (0.87 on average) were 58% off, and 86% had the right sign. So rev-vdW-DF2 missed our pass mark (0.2 eV and 25%, with differences under 50% off and 85% right in sign). RPBE met it. Trends between faces are barely tested. No measured case had a halogen, a precursor or a large ligand, or was on Mo or a silicide.", "In all 26 whole reactions that were checked against tabulated enthalpies (of metal halides, carbonyls and RuO₄), all four methods put the way from the gaseous precursor to the film too far uphill, by a mean 1.6 to 1.9 eV a molecule (47% to 57% of the mean size). Their spread doesn't show this error, and how it's shared among the steps is unknown.", "A random 162 steps were searched again on PET-MAD alone, about three times as hard and from another seed. In rev-vdW-DF2 its top was over 0.1 eV lower (about 14% of a typical barrier) in 24, and that much higher in 11. Only 10 of the lower ones were converged saddles that lead to the products, and those were at most 0.5 eV lower.", "As a test of the program alone, VASP made r²SCAN+rVV10 single points on the same structures for 1099 steps of smaller fragments without spin. Its barriers differed from our DFT code's by a mean 0.004 eV (0.6% of their mean size), and by at most 0.03."], "outcome": "The top is a saddle that was converged on DFT's forces, with a negative curvature along its mode. DFT relaxations from its two sides gave the structures before and after it. Those could stop at 0.05 eV/Å, so either may be a shelf and no true minimum.", "top_above_the_reactants_eV": {"r²SCAN+rVV10": 0.61, "optB88-vdW": 0.54, "RPBE": 0.68}, "reaction_energy_eV": {"rev-vdW-DF2": 0.17, "r²SCAN+rVV10": 0.2, "optB88-vdW": 0.15, "RPBE": 0.09, "range": "0.11 eV, 72% of their mean size (0.05 eV without RPBE)", "signs": "agree"}, "rates": {"about": "By transition-state theory, at kT/h over the highest in free energy of the top and the two sides, with no tunnelling, diffusion or count of equivalent paths. Where two fragments meet, a constant is per site, and is to be multiplied by both coverages. The adsorbate's atoms vibrate harmonically on a rigid slab, with imaginary modes and those under 50 cm⁻¹ raised to that, which understates the entropy of what is loosely bound.", "°C": [200, 300, 400], "forward": {"rev-vdW-DF2_zero_point_change_to_the_top_eV": -0.05, "rev-vdW-DF2_prefactor_over_the_top_at_300_°C_per_s": "1.3e+12", "log10_rate_constant_per_s": {"rev-vdW-DF2": [6.7, 7.7, 8.4], "r²SCAN+rVV10": [6.2, 7.2, 8.0], "optB88-vdW": [6.9, 7.8, 8.4], "RPBE": [5.4, 6.6, 7.4], "range": [1.5, 1.2, 1.0], "range_without_RPBE": [0.7, 0.6, 0.4]}}, "backward": {"rev-vdW-DF2_zero_point_change_to_the_top_eV": -0.03, "rev-vdW-DF2_prefactor_over_the_top_at_300_°C_per_s": "4.0e+11", "log10_rate_constant_per_s": {"rev-vdW-DF2": [7.9, 8.5, 9.0], "r²SCAN+rVV10": [7.7, 8.4, 8.8], "optB88-vdW": [7.8, 8.5, 8.9], "RPBE": [5.7, 6.8, 7.5], "range": [2.2, 1.7, 1.5], "range_without_RPBE": [0.2, 0.1, 0.2]}}}, "in_rev-vdW-DF2": {"apart": {"Cu(CH3C(CH2)CH3)*": "Cu to 5 Al and 1 Cu", "Cu*": "Cu to 5 Al and 1 Cu", "CH3C(CH2)CH3*": "C to 1 Al"}, "along_the_path": {"before": {"eV_against_the_top_on_the_structures_mesh": -0.24, "parting_Cu1–C5_Å": 2.11, "bonded": "Cu to 5 Al and 1 Cu; C to 1 Al (×2)"}, "top": {"eV_against_the_top_on_the_structures_mesh": 0.0, "parting_Cu1–C5_Å": 2.66, "bonded": "Cu to 5 Al and 1 Cu; C to 1 Al"}, "after": {"eV_against_the_top_on_the_structures_mesh": -0.45, "parting_Cu1–C5_Å": 3.89, "bonded": "Cu to 5 Al and 1 Cu"}}, "at_the_top": {"bonds_to_the_slab_Å": {"Cu1–Al(s)": [2.39, 2.48, 2.58, 2.6, 2.64], "Cu1–Cu(s)": [2.58], "C2–Al(s)": [2.11]}, "own_bonds_Å": {"C2–C5": 1.44, "C5–C6": 1.5, "C5–C10": 1.5}, "bader_charge_e": -1.45, "bader_charges_e": {"Cu1": -1.0, "C2": -0.5, "C5": -0.1, "C6": 0.02, "C10": 0.02}, "work_function_eV": {"clean": 4.6, "with_it": 4.13}, "d_band_centre_of_the_bonded_atoms_when_clean_eV": -3.3, "largest_move_of_a_slab_atom_Å": 0.23, "wavenumbers_cm-1": "199i 45 63 79 109 115 151 180 199 243 265 368 393 442 631 733 804 902 951 997 1000 1006 1253 1274 1340 1352 1402 1410 1418 1435 1438 2863 2874 2957 2962 2989 3010 3014 3072", "structure_Å": "Cu1 0.00 0.00 0.24; C2 -1.91 -2.10 2.19; H3 -2.95 -1.94 2.50; H4 -1.58 -3.14 2.27; C5 -0.96 -1.07 2.48; C6 0.43 -1.48 2.89; H7 1.16 -0.67 2.81; H8 0.79 -2.35 2.32; H9 0.38 -1.80 3.95; C10 -1.47 0.23 3.04; H11 -0.74 1.04 2.96; H12 -1.69 0.07 4.12; H13 -2.41 0.55 2.56; Al(s) 0.48 0.50 -2.05; Al(s) -1.57 1.86 -0.60; Al(s) 1.49 -1.97 -0.67; Cu(s) 2.51 0.33 -0.26; Al(s) 1.09 2.35 0.04; Al(s) -1.97 -1.51 0.16"}}, "run_times": ["a search for a fragment's poses with the learned potential PET-MAD (85 atoms): 671 s on 16 vCPUs (AMD EPYC).", "a search for a step's saddles with the learned potential PET-MAD (85 atoms): 887 s on 16 vCPUs (AMD EPYC).", "rev-vdW-DF2 search for a saddle and its ends in our DFT code, with the learned potential PET-MAD choosing the steps (85 atoms): 1,252 s on 16 vCPUs (Intel Xeon).", "rev-vdW-DF2 relaxation of a slab in our DFT code (72 atoms): 53 s on 16 vCPUs (Intel Xeon).", "rev-vdW-DF2 single point on a slab in our DFT code, with a search for lower electronic states, 3 runs (72 to 85 atoms): 18 to 295 s each on 16 vCPUs (AMD EPYC, Intel Xeon).", "r²SCAN+rVV10 single point on a slab in our DFT code, with a search for lower electronic states, 2 runs (72 to 85 atoms): 214 to 322 s each on 16 vCPUs (AMD EPYC, Intel Xeon).", "optB88-vdW single point on a slab in our DFT code, with a search for lower electronic states, 2 runs (72 to 85 atoms): 32 to 60 s each on 16 vCPUs (Intel Xeon).", "RPBE single point on a slab in our DFT code, with a search for lower electronic states, 2 runs (72 to 85 atoms): 27 to 48 s each on 16 vCPUs (AMD EPYC, Intel Xeon).", "searches for saddles and their ends with a learned potential, and not DFT (85 atoms): 8 s on one shared H100.", "rev-vdW-DF2 force constants of an adsorbate by finite differences in our DFT code, 3 runs (85 atoms): 379 to 1,048 s each on 16 vCPUs (AMD EPYC, Intel Xeon)."]}